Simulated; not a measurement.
{"formula": "Pt", "space_group": "Im-3m", "property": "relaxed structure and formation energy", "method": {"name": "r²SCAN", "program": "our DFT code", "known_error": "On elements in our tests, it missed measured volumes by 1.5% on average. Its competing phases and elements may have used any of our builds. Put on one zero, their energies agreed within 0.13 meV per atom in nine of ten, but about one magnetic run in fifty ended in another state."}, "notes": ["A learned potential took the relaxation's first steps, and DFT finished it. No distortion of lower symmetry was looked for, except any that an order of spins or orbitals brings, so the crystal may be unstable against one.", "The values with spin–orbit coupling rest on a further run, with no atom moved. All the others leave it out. In our tests on six compounds, our DFT code and VASP differed by 0.01 eV per atom on average in the coupling's effect on the formation energy.", "The hull is built from a list of measured and predicted phases of these elements, in the same method. Most of those were relaxed by a learned potential and then loosely by DFT, which in a few left the potential's cell as it was.", "In our tests the cohesive energies of 22 transition metals missed by 0.4 eV per atom on average, and a compound carries its elements' errors in proportion.", "The states at the Fermi level are averaged over about 0.1 eV.", "The formation energy is relative to fcc Pt.", "The relaxed crystal is itself among the listed phases, one from the Materials Project."], "caution": "Some of these results are doubtful; see the notes after them.", "structure": {"cell": {"a": 3.14}, "sites": [["Pt", "2a", 0, 0, 0]], "relaxed_in": "r²SCAN", "before_relaxation": {"source": "a calculated one from the Alexandria database", "space_group": "Im-3m", "cell": {"a": 3.166}, "sites": [["Pt", "2a", 0, 0, 0]]}}, "values": {"formation_energy_eV_per_atom": 0.095, "energy_above_hull_meV_per_atom": 95, "cohesive_energy_eV_per_atom": 5.59, "band_gap_eV": 0.0, "states_at_fermi_level_per_eV_per_atom": 0.89, "unenhanced_sommerfeld_coefficient_mJ_per_K2_per_mol_of_atoms": 2.11, "density_g_per_cm3": 20.93, "volume_Å3_per_atom": 15.48, "magnetic_order": "none", "formation_energy_with_spin_orbit_eV_per_atom": 0.108, "band_gap_with_spin_orbit_eV": 0.0, "states_at_fermi_level_with_spin_orbit_per_eV_per_atom": 0.92, "dimensions_of_bonding": 3, "is_polar": false, "nearest_neighbours_Å": {"Pt–Pt": 2.72}, "neighbours": {"Pt": "14 Pt (8 at 2.72 and 6 at 3.14 Å)"}}, "measured": ["Measured on Pt (Fm-3m): Sommerfeld coefficient 6.8 mJ/(K²·mol of atoms) (low-temperature calorimetry).", "Measured on Pt (Fm-3m): Sommerfeld coefficient 6.7 mJ/(K²·mol of atoms) (calorimetry).", "Measured on Pt (Fm-3m): band gap 0 eV (a metal, no gap).", "Measured on Pt (phase not stated): band gap 0 eV (a metal, no gap).", "Measured on Pt (ccp): cohesive energy 566 kJ/mol, or 5.87 eV per atom (heat of atomization at 298 K).", "Measured on Pt (Fm-3m): cohesive energy 565.7 kJ/mol (heat of sublimation).", "Measured on Pt (Fm-3m): cohesive energy 565.4 kJ/mol.", "Measured on Pt (Fm-3m): density 21.45 g/cm³ (pure).", "Measured on Pt (native platinum, Fm-3m): density 21.45 g/cm³.", "Measured on Pt (Fm-3m): volume 15.09 Å³/atom (diffraction).", "Measured on Pt (Fm-3m): volume 15.08 Å³/atom (diffraction)."], "notes_on_the_results": {"notes": ["In a separate calculation of its elastic constants at 0 K, a strain lowered the structure's energy, so it came out mechanically unstable. These values are for it undistorted.", "Another structure of this formula, a measured one (COD 4334349) in space group Fm-3m, lies 93 meV per atom below the crystal. That structure has a formation energy of 0.002 eV per atom and 15.3 Å³ per atom, and is listed with 1 atom in its primitive cell. On its own mesh of k-points, that structure's gap is zero in r²SCAN.", "No lower state came from starting with parallel spins."]}, "run_times": {"relaxation_and_ground_state": ["The learned potential PET-MAD, first guess at the structure, which DFT may not use (1 atom): 10 s on 4 vCPUs (AMD EPYC).", "Our DFT code, r²SCAN single point, 3 runs (1 atom): from 4 s (9×9×9 k-mesh, spin-polarised) to 5 s (16×16×16 k-mesh, spin-polarised, light settings) on 4 vCPUs (AMD EPYC), summing to 13 s.", "Our DFT code, r²SCAN relaxation, 2 runs (1 atom): 6 s (18×18×18 k-mesh, 5 steps) and 9 s (24×24×24 k-mesh, 6 steps) on 4 vCPUs (AMD EPYC).", "Our DFT code, r²SCAN single point with band energies (1 atom, 14×14×14 k-mesh, bands at 413 k-points): 6 s on 4 vCPUs (Intel Xeon Platinum 8375C).", "Our DFT code, r²SCAN single point with density of states (1 atom, 21×21×21 k-mesh): 6 s on 4 vCPUs (Intel Xeon Platinum 8488C).", "Our DFT code, r²SCAN+SOC single point with density of states (1 atom, 21×21×21 k-mesh): 6 s on 4 vCPUs (Intel Xeon 6975P-C).", "Together these used 3.7 vCPU-minutes."]}}